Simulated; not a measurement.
{"formula": "Zr2Ir9Zn", "space_group": "P4/mmm", "property": "orbital make-up of the electronic states", "method": {"name": "r²SCAN, with Löwdin's projections of the states", "program": "our DFT code", "known_error": "In our tests on 61 crystals, our DFT code and VASP agreed within 0.05 eV on a centre and 1 point on a share nine times in ten, but another choice of orbitals often changes a share by 10 to 60% of itself, and typically moves a centre by 0.1 eV, or by 0.3 for an early metal's d and 0.7 for a metal's p."}, "notes": ["Our DFT code projects the states on free atoms' orbitals, made orthogonal by Löwdin's method, and our own script averages over energy, so counts and shares are approximate.", "A shell's centre is the mean energy of the middle 80% of its filled states, over all its element's atoms, and its marks are the means around their 10% and 90% points. Its count includes its share of the bonds, so a formally empty shell has one too.", "In our tests against measurement (in arXiv:1505.05245 and arXiv:2007.11150), r²SCAN put the d states of Zn and Cd 1.6 to 3.2 eV too high.", "Energies are from the Fermi level, and states are counted down to −12 eV, or −17 for Zr 4d and Zn 3d. A shell may have gaps between its marks, so its centre is a mean and needn't be a level. Weight in a distant band can pull a mark far out, and the centre too.", "Densities of states are of both spins, and are converged to about 5%, except beside narrow peaks and in dips. Those at the Fermi level are averaged over about 0.1 eV, so beside a steep edge they take in its tail.", "The rest of the states lies in shells that aren't named, such as most elements' outer s, or in no orbital, as between the atoms. Most metals' empty p shells aren't projected on, so their neighbours' counts and shares take in part of that weight.", "These states are calculated without spin–orbit coupling, which would split Ir 5d."], "caution": "The crystal's structure or ground state is in some doubt; see the notes after the results.", "structure": {"cell": {"a": 3.939, "c": 11.631}, "sites": [["Zr", "2g", 0, 0, 0.328], ["Ir", "1c", 0.5, 0.5, 0], ["Ir", "2e", 0, 0.5, 0.5], ["Ir", "2h", 0.5, 0.5, 0.3315], ["Ir", "4i", 0, 0.5, 0.1587], ["Zn", "1a", 0, 0, 0]], "relaxed_in": "r²SCAN", "starting_structure": "a calculated one from the Alexandria database"}, "values": {"filled_shells": {"Zr 4d": {"electrons_per_atom": 3.1, "centre_eV": -3.28, "lower_mark_eV": -5.9, "upper_mark_eV": -0.8}, "Ir 5d": {"electrons_per_atom": 7.9, "centre_eV": -3.07, "lower_mark_eV": -5.6, "upper_mark_eV": -0.7}, "Zn 3d": {"electrons_per_atom": 10.0, "centre_eV": -7.17, "lower_mark_eV": -7.5, "upper_mark_eV": -5.7}}, "states_at_the_fermi_level_per_eV_per_atom": 0.83, "mean_states_per_eV_per_atom_in_ranges_from_the_fermi_level": {"−1.5 to 0 eV": 1.12, "−0.3 to 0 eV": 0.95, "0 to 0.3 eV": 0.74, "0 to 1.5 eV": 0.52}, "shares_at_the_fermi_level_percent": {"Ir 5d": 76, "Zr 4d": 8, "the rest": 16}, "states_at_the_fermi_level_per_eV_per_atom_of_its_element": {"Zr 4d": 0.39, "Ir 5d": 0.84, "Zn 3d": 0.042}}, "ground_state": {"method": "r²SCAN", "program": "our DFT code", "energy_above_hull_meV_per_atom": 61, "magnetic_order": "antiferromagnetic", "kind_of_order_is_decided_in_this_method": false}, "notes_on_the_results": {"notes": ["Within 1.5 eV of the Fermi level the density of states, per eV and atom and averaged over about 0.1 eV, is highest (1.50) at −1.15 eV. Within 1.5 eV of the Fermi level it is lowest (0.38) at +0.85 eV.", "The remaining notes are on the crystal's structure and ground state.", "The magnetic order is undecided, since the lowest states are too close to rank with confidence. DFT often gives a metal weak moments that the real one lacks, so this one's may not be real.", "The moments vanish in a run with spin–orbit coupling, so the magnetic order that is given may exist only without it."]}, "run_times": {"this_property": ["Our DFT code, r²SCAN single point with density of states (24 atoms, 243 k-points, 867-point k-mesh for the density of states, spin-polarised): 2.2 min on 16 vCPUs (Intel Xeon)."]}}